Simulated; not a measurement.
{"formula": "HgIn2Se4", "space_group": "I-4", "property": "relaxed structure and ground state", "method": {"name": "vdW-DF2", "program": "VASP 6.6.1", "in_general": "The crystal is relaxed with density functional theory in VASP, a plane-wave PAW code, using vdW-DF2, a nonlocal van der Waals functional, with spin. DFT starts from a learned potential's guess (PET-MAD or PET-OMat) where that lies near the starting structure, and from the starting structure too where the guess goes far. A few collinear magnetic orders are tried wherever a moment survives, and the relaxation keeps the starting symmetry unless such an order lowers it. All this is at 0 K, for perfectly ordered crystals, without zero-point energy, spin–orbit coupling or a Hubbard U. VASP gives the energies, forces and stresses, and our own optimiser moves the atoms and the cell, with the stress corrected for the finite cutoff."}, "structure": {"cell": {"a": 6.162, "c": 12.089}, "sites": [["Hg", "2a", 0, 0, 0], ["In", "2b", 0, 0, 0.5], ["In", "2c", 0, 0.5, 0.25], ["Se", "8g", 0.2203, 0.2642, 0.6398]], "relaxed_in": "vdW-DF2", "starting_structure": "a measured one from the Crystallography Open Database", "before_relaxation": {"space_group": "I-4", "cell": {"a": 5.764, "c": 11.8}, "sites": [["Hg", "2a", 0, 0, 0], ["In", "2b", 0, 0, 0.5], ["In", "2c", 0, 0.5, 0.25], ["Se", "8g", 0.23, 0.27, 0.637]]}}, "values": {"volume_Å3_per_atom": 32.78, "density_g_per_cm3": 5.4, "formation_energy_eV_per_atom": -0.397, "band_gap_eV": 0.28, "least_direct_gap_eV": 0.28, "magnetic_order": "none"}, "measured": ["Measured at an unlisted temperature: a = 5.764 Å and c = 11.800 Å (Hahn et al., Zeitschrift für anorganische und allgemeine Chemie 279, 241, 1955; COD 1537377). The relaxed volume is 17.1% larger. In the measured cell, the relaxed fractional coordinates put every atom within 0.08 Å of its measured place."], "notes_on_the_results": {"notes": ["Relaxed HgIn₂Se₄: space group I-4, 7 atoms in the primitive cell, 32.78 Å³ per atom, 5.40 g/cm³", "Neighbours: Hg has 4 Se at 2.82 Å [HgSe₄ tetrahedron]. In1 has 4 Se at 2.71 Å [InSe₄ tetrahedron, angles 103 to 113°]. In2 has 4 Se at 2.72 Å [InSe₄ tetrahedron, angles 104 to 121°]. Se has 2 In at 2.71 and 2.72 Å and 1 Hg at 2.82 Å.", "Formation energy: −0.397 eV per atom, from fcc Hg (space group Fm-3m, not its usual form), tetragonal In (space group I4/mmm) and trigonal Se (space group P3_121).", "Magnetism: no moments survive from a start with parallel spins.", "Band gap (vdW-DF2): 0.28 eV, direct, at Γ."]}, "run_times": {"this_calculation": ["VASP, vdW-DF2 single point, 3 runs (7 atoms): from 36 s (3×3×3 k-mesh, spin-polarised, light settings) to 75 s (128 k-points) on 16 vCPUs, summing to 2.6 min.", "The learned potential PET-OMat, finite-difference Hessian to precondition DFT's relaxation (7 atoms): 11 s on 4 vCPUs (AMD EPYC).", "VASP, vdW-DF2 relaxation (7 atoms, 4×4×4 k-mesh, 3 steps): 1.9 min on 16 vCPUs (AMD EPYC).", "VASP, vdW-DF2 single point with band energies (7 atoms, 5×5×5 k-mesh, bands at 90 k-points): 1.7 min on 16 vCPUs (Intel Xeon).", "Together these used 1.7 vCPU-hours."]}}